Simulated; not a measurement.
{"formula": "EuCuAs", "space_group": "P6_3/mmc", "property": "surface energy and work function", "of": {"face": "(1 0 -1 1)", "termination": "half a plane of Eu, with Cu at 0.28 Å beneath it as cut"}, "method": {"name": "r²SCAN on a slab", "program": "dft", "known_error": "In our r²SCAN tests on four faces of Fe and Ni, work functions were 0.25 to 1.0 eV too low, and Fe's mean surface energy matched measurement; other magnets' are untested."}, "notes": ["The slab was started in the crystal's magnetic order, and no other was tried at the face.", "The surface stress is rough: in our test on one face of a metal, it went from 0.8 to 1.9 N/m with the mesh and the thickness.", "The moments are sizes, for each element's outermost atoms, however deep those lie. Each is within a sphere whose radius is about 0.4 of its atom's shortest bond, so a change in that bond at the face changes the value by that alone.", "The cut leaves half of one plane on each side, and a face that ends in a whole plane can have very different values.", "The cut breaks 18.4 Eu–Cu (3.19 Å), 13.2 Eu–As (3.19 Å) and 5.3 Cu–As (2.42 Å) bonds per nm², for the two new faces together.", "The slab is bare and stoichiometric. A learned potential (PET-OMat) chose its cut and starting positions, from which r²SCAN relaxed it. A reconstruction may have been missed, and no other thickness was tried.", "The remaining notes are on the crystal's structure and ground state.", "r²SCAN puts Eu's filled 4f levels too high, which narrows the gap of a compound of divalent Eu or closes it, and its volume can be 5% too small.", "r²SCAN can choose the wrong magnetic order in a metal."], "structure": {"cell": {"a": 4.184, "c": 8.326}, "sites": [["Eu", "2a", 0, 0, 0], ["Cu", "2c", "1/3", "2/3", 0.25], ["As", "2d", "1/3", "2/3", 0.75]], "relaxed_in": "r²SCAN", "starting_structure": "a calculated one from the Materials Project", "slab": {"atoms": 48, "thickness_A": 13.3, "surface_cell": {"a": 8.37, "b": 9.32, "gamma": 77.0}}}, "values": {"surface_energy_J_per_m2": 1.02, "work_function_eV": 2.43, "tensile_surface_stress_averaged_over_directions_N_per_m": -0.1, "outer_atoms_move_out_from_slab_middle_A": {"Eu": -0.29}, "moment_within_spheres_of_topmost_atoms_μB": {"Eu": 6.91}, "their_moment_within_spheres_in_the_crystal_μB": {"Eu": 6.82}}, "ground_state": {"method": "r²SCAN", "program": "dft", "energy_above_hull_meV_per_atom": 0, "magnetic_order": "ferromagnetic"}, "notes_on_the_results": {"notes": ["Another cut of this face gives 1.06 J/m², as the mean of its two sides."]}, "run_times": {"this_property": ["The learned potential PET-OMat, first guess at the structure, which DFT may not use (6 atoms): 10 s on 4 vCPUs (AMD EPYC).", "The learned potential PET-OMat, screening and relaxations of candidate slabs, 3 runs (at most 96 atoms): from 29 s (1 face) to 2.9 min (13 faces) on 16 vCPUs (AMD EPYC), summing to 4.1 min.", "r²SCAN relaxation in a fixed cell, 4 runs (spin-polarised, cell with vacuum): from 94 s (24 atoms, 45 k-points, 4 steps) to 6.2 min (48 atoms, 20 k-points, 4 steps) on 16 vCPUs (Intel Xeon), summing to 15 min.", "r²SCAN single point, 6 runs (spin-polarised): from 61 s (12 atoms, 832 k-points) to 13 min (48 atoms, 42 k-points, cell with vacuum) on 16 vCPUs (Intel Xeon), summing to 31 min.", "r²SCAN single point, 2 runs (6 atoms, 1,560 k-points, spin-polarised): 4.9 to 5.7 min each on 4 vCPUs (Intel Xeon).", "Together these used 14 vCPU-hours.", "These runs were for 4 cuts of its faces together."]}}